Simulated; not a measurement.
{"material": "amorphous Si₆₇La₁₉Al₁₄ oxynitride with 30% N", "nominal_atomic_percent": {"Al": 5.39, "La": 7.32, "N": 18.44, "O": 43.03, "Si": 25.81}, "how_its_cells_were_made": "The learned potential PET-MAD-S 1.6 cooled 6 melts of about 100 atoms (starting temperature 3700 to 4200 K) at 81 to 93 K/ps, with its pressure corrected to DFT's, to 45% of their starting temperature, and then to 300 K in a few ps. VASP, in r²SCAN+rVV10 without spin, then relaxed each glass's atoms and volume at 0 K. Springs kept the hot anions from pairing. So fast a quench leaves more disorder than a real glass has, and the composition may really crystallise or unmix.", "cell": "Number 4 of 6. One cell's values scatter about the glass's.", "atoms_in_the_cell": {"Al": 5, "La": 7, "N": 18, "O": 43, "Si": 26}, "structure": {"method": "A learned potential's quench, last relaxed in r²SCAN+rVV10 by our DFT code.", "cubic_cell_side_angstrom": 10.748, "positions_angstrom": {"Al": [[9.38, 1.88, 9.7], [5.47, 2.78, 3.27], [7.05, 6.32, 10.01], [10.69, 3.3, 6.77], [9.24, 6.41, 5.65]], "La": [[10.19, 7.95, 9.1], [3.22, 0.01, 2.29], [1.94, 7.15, 1.36], [1.89, 4.21, 9.59], [9.0, 5.31, 1.8], [4.93, 8.59, 6.2], [2.78, 2.29, 5.41]], "N": [[8.5, 3.29, 10.54], [8.23, 5.47, 8.73], [9.16, 8.24, 4.35], [2.94, 8.82, 5.14], [1.07, 8.55, 3.62], [9.27, 3.15, 2.84], [4.52, 6.07, 1.84], [7.44, 5.95, 6.04], [3.75, 5.96, 9.94], [6.44, 3.76, 4.57], [10.54, 1.07, 0.12], [4.08, 2.34, 7.72], [0.52, 10.11, 8.76], [6.57, 2.72, 1.76], [2.5, 6.28, 3.57], [0.31, 9.87, 5.96], [6.8, 1.83, 6.81], [6.32, 4.88, 0.09]], "O": [[7.48, 1.5, 4.05], [8.48, 0.82, 8.7], [10.25, 10.05, 2.4], [8.34, 7.4, 10.5], [1.66, 4.23, 7.14], [3.94, 3.69, 0.56], [5.96, 4.25, 7.55], [8.96, 3.09, 5.64], [1.16, 6.39, 8.49], [0.59, 1.64, 6.96], [2.34, 2.07, 1.91], [1.19, 6.78, 5.82], [1.74, 9.97, 0.48], [6.55, 9.8, 10.55], [8.48, 10.37, 6.36], [1.76, 4.67, 1.33], [4.99, 5.94, 4.62], [4.36, 0.22, 9.48], [7.9, 8.65, 2.16], [10.14, 3.27, 8.6], [6.35, 10.13, 7.93], [8.31, 0.8, 1.62], [0.55, 3.34, 4.95], [2.62, 0.19, 7.26], [2.13, 1.45, 9.56], [6.08, 6.63, 8.49], [10.32, 7.32, 1.88], [9.04, 9.59, 0.12], [4.61, 8.52, 8.98], [9.66, 5.33, 4.21], [7.27, 6.38, 3.47], [6.82, 8.68, 5.08], [6.14, 2.46, 9.53], [6.2, 7.55, 0.53], [4.45, 1.51, 3.85], [10.21, 5.22, 6.74], [1.92, 0.47, 4.25], [9.4, 7.87, 6.86], [3.82, 3.94, 3.15], [3.82, 6.77, 7.22], [5.65, 8.33, 3.03], [10.37, 5.25, 10.38], [3.79, 8.59, 1.3]], "Si": [[3.98, 5.62, 3.39], [2.04, 7.47, 4.6], [5.71, 2.7, 7.95], [6.57, 5.44, 4.69], [1.01, 5.74, 7.02], [1.54, 9.76, 4.78], [8.0, 2.07, 2.55], [7.59, 0.42, 7.45], [9.87, 3.69, 4.29], [6.82, 3.24, 0.1], [0.88, 0.07, 7.3], [5.06, 7.7, 1.69], [7.39, 2.54, 5.34], [4.38, 6.89, 8.69], [5.5, 9.84, 9.33], [9.63, 0.03, 1.09], [7.01, 5.48, 7.58], [3.35, 1.06, 8.5], [2.82, 3.54, 1.78], [4.69, 5.17, 0.38], [9.28, 4.42, 9.49], [7.27, 8.12, 3.64], [1.08, 0.2, 10.15], [7.64, 8.72, 0.53], [10.22, 8.53, 2.99], [9.46, 9.17, 5.83]]}}, "density": {"method": "The volume that VASP's r²SCAN+rVV10 gave after the learned potential's quench.", "known_error": "It was 4% from the measured density (root mean square) in 45 oxide glasses and dense films.", "g_per_cm3": 3.71}, "thermal_conductivity": {"method": "Calculated by the harmonic theory of Allen and Feldman, in r²SCAN+rVV10 without spin, by our plane-wave PAW DFT code. That relaxed the cell's atoms again at its volume, to 0.003 eV/Å, and found its force constants by perturbation theory, at 500 eV and Γ. They were interpolated to 4×4×4 wavevectors, with the long-ranged forces of the Born charges. A mode's diffusivity sums its couplings to the others by the heat flux, and we gave that sum's delta function a Gaussian's standard deviation of 1.5 meV, which is four spacings of the lower half of the modes. The modes have Bose–Einstein statistics, and the structure is frozen at every temperature. Anharmonicity, the long free paths of sound waves, any electrons' heat and a film's interfaces are left out.", "known_error": "It usually reads low, and it failed its check on films. For about 55 bulk oxide glasses at room temperature, it gave a median 0.8 of the measured value, and 0.65 to 1.1 for eight in ten. About a quarter of those were measured as diffusivities, which we multiplied by our own heat capacities. For 19 oxide and nitride films the median was 0.8 too, but that range was 0.5 to 1.6, and it predicted the changes between one laboratory's films no better than assuming none. In–Zn and In–Ga–Zn oxides read 0.45 to 0.75, and no oxide of Hf or Zr could be checked. Other temperatures are nearly unchecked, and the cold values can be much lower still, as Si₃N₄'s was at 100 K.", "at_300_k_w_per_m_k": 0.845, "along_x_y_and_z_at_300_k_w_per_m_k": [0.785, 0.857, 0.893], "by_temperature_w_per_m_k": {"100 K": 0.359, "150 K": 0.538, "200 K": 0.672, "250 K": 0.771, "300 K": 0.845, "400 K": 0.945, "500 K": 1.01, "600 K": 1.05}}, "dielectric_response": {"method": "Perturbation theory in r²SCAN+rVV10 by our DFT code, on a shifted 2×2×2 mesh, with the ions' part from the harmonic modes at Γ. One soft mode can dominate that part in a cell.", "known_error": "These weren't themselves checked against measurements. In 356 oxide cells both constants were a median 2% above those of a method in VASP, whose static constant erred by about 25% against measured oxides. That one was 1.6 to 1.8 times too high for five of nine films with much La or Zr, and only 0.4 to 0.6 of the four highest measured constants, those of Nb₂O₅, SrTa₂O₆, LaLuO₃ and a bismuth borate.", "electronic_dielectric_constant": 3.3, "static_dielectric_constant": 10.7, "mean_born_charges_e": {"Al": 2.85, "La": 4.01, "N": -2.28, "O": -1.99, "Si": 3.24}}, "run_times": ["r²SCAN+rVV10 relaxation, perturbation theory with a field and Allen–Feldman sums in our DFT code (99 atoms): 474 s on 16 vCPUs (AMD EPYC)."]}